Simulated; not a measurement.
{"formula": "Rh9Ir2Pd", "space_group": "P4/mmm", "property": "optical response and colour of a metal", "method": {"name": "r²SCAN", "program": "dft", "known_error": "In our tests on 21 metals, its reflectance near 633 nm missed the measured one by 4 percentage points in the median, but by 19 to 28 in copper, TiN and AuAl₂, and in an earlier test by 38 in VN."}, "notes": ["The spectrum is that of independent particles, without local fields or spin–orbit coupling. The free electrons' damping isn't calculated, but taken as 0.1 eV. The transitions between bands are smeared by 0.1 eV, and their lifetimes, which would smooth peaks and dips, are left out.", "A reflectance is a flat surface's at normal incidence, and the colour is that of its mirror reflection in daylight. They and ε are means over polarisations. The film is free-standing and has that mean ε, and the sunlight is AM1.5G. The sphere is far smaller than the wavelength, and a value for a range is a mean over photon energy. The dip is the lowest clear local minimum from 390 to 750 nm, and its place is only rough.", "The lowest plasmon is taken as the first energy at which ε₁ rises through zero with an ε₂ under 2, or under 5 if that zero is sharp. The strongest peak of energy loss can lie far higher. Over 8 eV ε₁ often grazes zero, so the plasmon can be many eV wide, and another zero could have counted. Its energy hasn't been tested against measurement."], "values": {"unscreened_plasma_energy_of_free_electrons_eV": 7.16, "least_unscreened_plasma_energy_over_polarisations_eV": 6.0, "polarisation_of_plasmon_and_onset": "across c", "lowest_plasmon_eV": 9.0, "interband_onset_eV": null, "reflectance_percent": {"450 nm": 77, "550 nm": 81, "633 nm": 82, "650 nm": 82}, "permittivity_at_633_nm": {"ε1": -37, "ε2": 34}, "dip_in_reflectance": {"wavelength_nm": 390, "reflectance_percent": 74}, "interband_ε2": {"0.5 eV": 235, "0.75 eV": 102, "1 eV": 68, "1.25 eV": 55, "1.5 eV": 47, "2 eV": 31, "3 eV": 16, "5 eV": 4.0}, "plasmonic_quality_−ε1/ε2_at_633_nm": 1.1, "colour_CIELAB": {"L*": 92, "a*": 0, "b*": 3, "C*": 3}, "sunlight_absorbed_by_an_opaque_piece_percent": 17, "daylight_through_a_10_nm_film_percent": 10, "width_of_hyperbolic_range_eV": 0.0, "absorption_of_a_small_sphere_in_water_um2_per_um3": {"400 to 700 nm": 6.5, "700 to 1350 nm": 1.4}, "mean_interband_ε2_from_800_to_2500_nm": 86}, "structure": {"cell": {"a": 3.813, "c": 11.462}, "sites": [["Rh", "1a", 0, 0, 0], ["Rh", "2e", 0, 0.5, 0.5], ["Rh", "2g", 0, 0, 0.3352], ["Rh", "4i", 0, 0.5, 0.1702], ["Ir", "2h", 0.5, 0.5, 0.3311], ["Pd", "1c", 0.5, 0.5, 0]], "relaxed_in": "r²SCAN", "starting_structure": "a calculated one from the Alexandria database"}, "ground_state": {"method": "r²SCAN", "program": "dft", "energy_above_hull_meV_per_atom": 26, "magnetic_order": "none"}, "notes_on_the_results": {"notes": ["The free electrons' plasma energy is 7.16 eV (7.7 across c and 6.0 along c). The plasmon is given for light polarised across c, where the crystal conducts best. With the transitions between bands, the lowest plasmon lies at 9.00 eV, where that polarisation's ε₁ rises through zero and ε₂, with the free electrons' part, is 1.5.", "For light polarised across c, the ε₂ of the transitions between bands is already over 1 at 0.3 eV, the lowest energy that is looked at, so no onset is given. A clear window, in which it stays under 1 just above the plasmon, is looked for only where the plasmon lies under 5 eV.", "The absorption of a small sphere of it in water has no strong, clear peak between 0.5 and 5 eV, but rises to 84 μm² per μm³ by 5 eV. The sphere's plasmon needs ε₁ near −3.5 and a small ε₂."]}, "run_times": {"this_property": ["r²SCAN single point with independent-particle optics (12 atoms, 384 k-points, 192-point k-mesh for the optics, 220 bands, k·p interpolation between the k-points): 4.5 min on 4 vCPUs (Intel Xeon)."]}}